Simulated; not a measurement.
{"formula": "Cu3Zn2Al2", "space_group": "R-3m", "property": "orbital make-up of the electronic states", "method": {"name": "r²SCAN, with Löwdin's projections of the states", "program": "our DFT code", "known_error": "In our tests on 61 crystals, our DFT code and VASP agreed within 0.05 eV on a centre and 1 point on a share nine times in ten, but another choice of orbitals often changes a share by 10 to 60% of itself, and typically moves a centre by 0.1 eV, or by 0.3 for an early metal's d and 0.7 for a metal's p."}, "notes": ["Our DFT code projects the states on free atoms' orbitals, made orthogonal by Löwdin's method, and our own script averages over energy, so counts and shares are approximate.", "A shell's centre is the mean energy of the middle 80% of its filled states, over all its element's atoms, and its marks are the means around their 10% and 90% points. Its count includes its share of the bonds, so a formally empty shell has one too.", "In our tests against measurement (in arXiv:1505.05245 and arXiv:2007.11150), r²SCAN put the d states of Zn and Cd 1.6 to 3.2 eV too high.", "Energies are from the Fermi level, and states are counted down to −12 eV, or −17 for Zn 3d and Al 3p. A shell may have gaps between its marks, so its centre is a mean and needn't be a level. Weight in a distant band can pull a mark far out, and the centre too.", "Densities of states are of both spins, and are converged to about 5%, except beside narrow peaks and in dips. Those at the Fermi level are averaged over about 0.1 eV, so beside a steep edge they take in its tail."], "caution": "Some of these results are doubtful; see the notes after them.", "structure": {"cell": {"a": 4.104, "c": 19.898}, "sites": [["Cu", "3a", 0, 0, 0], ["Cu", "6c", 0, 0, 0.2508], ["Zn", "6c", 0, 0, 0.3796], ["Al", "6c", 0, 0, 0.1275]], "relaxed_in": "r²SCAN", "starting_structure": "a calculated one from the Alexandria database"}, "values": {"filled_shells": {"Cu 3d": {"electrons_per_atom": 9.8, "centre_eV": -3.88, "lower_mark_eV": -5.0, "upper_mark_eV": -3.0}, "Zn 3d": {"electrons_per_atom": 10.0, "centre_eV": -7.81, "lower_mark_eV": -8.1, "upper_mark_eV": -7.1}, "Al 3p": {"electrons_per_atom": 2.7, "centre_eV": -3.79, "lower_mark_eV": -8.0, "upper_mark_eV": -0.7}}, "states_at_the_fermi_level_per_eV_per_atom": 0.26, "mean_states_per_eV_per_atom_in_ranges_from_the_fermi_level": {"−1.5 to 0 eV": 0.28, "−0.3 to 0 eV": 0.29, "0 to 0.3 eV": 0.25, "0 to 1.5 eV": 0.21}, "shares_at_the_fermi_level_percent": {"Al 3p": 40, "Cu 3d": 12, "Zn 3d": 1, "the rest": 47}, "states_at_the_fermi_level_per_eV_per_atom_of_its_element": {"Cu 3d": 0.077, "Zn 3d": 0.008, "Al 3p": 0.37}}, "ground_state": {"method": "r²SCAN", "program": "our DFT code", "energy_above_hull_meV_per_atom": 34, "magnetic_order": "none"}, "notes_on_the_results": {"notes": ["Within 1.5 eV of the Fermi level the density of states, per eV and atom and averaged over about 0.1 eV, is highest (0.29) at −0.30 eV. Within 1.5 eV of the Fermi level it is lowest (0.15) at +1.35 eV.", "The rest of the states lies in shells that aren't named, such as most elements' outer s, or in no orbital, as between the atoms. At the Fermi level it is so large that the named shells are a poor description. Most metals' empty p shells aren't projected on, so their neighbours' counts and shares take in part of that weight.", "The remaining notes are on the crystal's structure and ground state.", "The crystal's relaxation began in space group C2/m with 7 atoms in the primitive cell, and ended within 0.03 Å of the higher symmetry of space group R-3m."]}, "run_times": {"this_property": ["Our DFT code, r²SCAN single point with density of states (7 atoms, 600 k-points, 3,610-point k-mesh for the density of states): 25 s on 16 vCPUs (AMD EPYC)."]}}